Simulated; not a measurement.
{"formula": "Nb5W4", "space_group": "I4/mmm", "property": "plasma frequency and Fermi velocity", "method": {"name": "r²SCAN", "program": "The DFT code and BoltzTraP2 26.3.1", "known_error": "In our tests on 28 metals, its plasma frequencies missed the measured ones by 13% in the median and were mostly too high, most of all in the magnets Fe and FeSn, at 1.7 and 2.6 times the measured."}, "notes": ["BoltzTraP2 interpolated the bands from 938 irreducible k-points. The sums over the Fermi surface are at 300 K, without spin–orbit coupling. The plasma frequency is Drude's, unscreened. All electrons are taken to have one mean free path λ, which isn't calculated. Correlations that make electrons heavier are left out."], "values": {"plasma_frequency_eV": 6.42, "rms_fermi_velocity_1e5_m_per_s": 6.28, "resistivity_times_mean_free_path_1e-16_ohm_m2": 8.05, "lowest_plasma_frequency_eV": 5.86, "highest_plasma_frequency_eV": 7.4, "resistivity_times_mean_free_path_along_best_axis_1e-16_ohm_m2": 6.12, "resistivity_times_mean_free_path_along_worst_axis_1e-16_ohm_m2": 9.57}, "structure": {"cell": {"a": 9.732, "c": 3.221}, "sites": [["Nb", "2a", 0, 0, 0], ["Nb", "8i", 0.3278, 0, 0], ["W", "8h", 0.3311, 0.3311, 0]], "relaxed_in": "r²SCAN", "starting_structure": "a calculated one from the Alexandria database"}, "ground_state": {"method": "r²SCAN", "program": "dft", "energy_above_hull_meV_per_atom": 14, "magnetic_order": "none"}, "notes_on_the_results": {"notes": ["The plasma frequency is 5.86 eV in the ab plane and 7.40 along c, with a root mean square of 6.42. On their own k-mesh, these sums have 0.68 states per eV and atom at the Fermi level.", "The resistivity times λ is 9.57 × 10⁻¹⁶ Ω m² in the ab plane and 6.12 along c, with a harmonic mean of 8.05."]}, "run_times": {"this_property": ["r²SCAN single point with band energies (9 atoms, 375 k-points, bands at 78 k-points): 15 s on 4 vCPUs (AMD EPYC).", "r²SCAN single point with band energies, 6 runs (9 atoms, 375 k-points): from 9 s (bands at 320 k-points) to 22 s (bands at 938 k-points) on 16 vCPUs (AMD EPYC), summing to 84 s.", "BoltzTraP2, band interpolation and Boltzmann transport, 4 runs (9 atoms, 11 bands): from 9 s (357 irreducible k-points) to 15 s (938 irreducible k-points) on 4 vCPUs, summing to 47 s.", "Together these used 27 vCPU-minutes."]}}